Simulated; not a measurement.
{"formula": "Ti3O", "space_group": "P-31c", "property": "Bader charges", "method": {"name": "r²SCAN, with Bader's analysis of the density", "program": "our DFT code", "known_error": "In our tests on over 100 crystals, our DFT code's and VASP's mean charges of an element differed by 0.01 e in the median, and by about 0.3 e at most, in perchlorates, where our DFT code's match a calculation with all the electrons."}, "notes": ["A Bader charge is not an oxidation state: in a salt it's usually smaller, and in an alloy it also counts how the atoms share the space.", "Our own script averages the atoms' charges, and gives any maximum of the density on a bond between two like atoms of a non-metal or metalloid to those atoms.", "Electrons between the atoms, as in an electride, count as an atom's unless the density has a maximum there.", "The remaining notes are on the crystal's structure and ground state.", "A real form can lie above another if it is made at high pressure or temperature. DFT can also misrank two forms, as r²SCAN puts rutile above anatase, and hcp Co above bcc."], "caution": "The crystal's structure or ground state is in some doubt; see the notes after the results.", "structure": {"cell": {"a": 5.133, "c": 9.468}, "sites": [["Ti", "12i", -0.0067, 0.3272, 0.6174], ["O", "2a", 0, 0, 0.25], ["O", "2c", "1/3", "2/3", 0.25]], "relaxed_in": "r²SCAN", "starting_structure": "a measured one from the Crystallography Open Database"}, "values": {"mean_charges_e": {"Ti": 0.49, "O": -1.48}, "mean_basin_volumes_Å3": {"Ti": 14.7, "O": 10.0}}, "ground_state": {"method": "r²SCAN", "program": "our DFT code", "energy_above_hull_meV_per_atom": 6, "magnetic_order": "none"}, "notes_on_the_results": {"notes": ["The remaining notes are on the crystal's structure and ground state.", "The crystal lies 6 meV per atom above another structure of this formula, one from our own calculations in space group Cmmm."]}, "run_times": {"this_property": ["Our DFT code, r²SCAN single point with Bader charges (16 atoms, 600 k-points): 28 s on 16 vCPUs (AMD EPYC)."]}}